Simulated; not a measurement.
{"formula": "WO3", "space_group": "P2_1/c", "property": "a dopant's or impurity's charge states, levels and formation energy", "of": {"defect": "Ce on W's site"}, "series": ["Guests on W's site in WO3 (P2_1/c)", "Ce on W's site in different crystals"], "results": {"r²SCAN": {"method": {"name": "r²SCAN supercell at one k-point, searched from several starting structures in PBEsol, corrected for its size, and set against HSE06's band edges, with the energies of the states that are stable or nearly so from a larger supercell of 160 atoms", "program": "VASP 6.6.1 for the supercells and the alignment of the band edges, and our DFT code for the host's permittivities, gap in HSE06 and competing phases, with our own scripts for the search, the relaxations and the size correction", "known_error": "Levels of a 4f shell weren't checked against measurement. In r²SCAN, Eu's lay 1.1 and 2.9 eV nearer the valence band, in two crystals, than an empirical model of spectra puts them. Formation energies were checked only for 8 interstitial 3d metals in Si, and were 0.43 eV (16%) from measured ones on average, and mostly too low.", "formation_energies": "They are VASP's, all raised by 0.44 eV, which is our DFT code's difference from it on single points at a charge of −2, each with its own elements. That is because VASP's PAW files here are lighter. At a charge of +2 the shifted energy still lies about 0.11 eV above our DFT code's. The codes' difference can change with the guest's valence and bonds, so at another charge most of that shift may not apply."}, "values": {"host_band_gap_in_HSE06_eV": 3.1, "stable_charges": [2, 0, -2], "further_charges_may_be_stable": true, "transition_levels": [{"charges": "+2/0", "above_valence_band_eV": 1.13, "below_conduction_band_eV": 1.98}, {"charges": "0/-2", "above_valence_band_eV": 1.41, "below_conduction_band_eV": 1.69}], "formation_energy_with_fermi_level_at_valence_band_top_eV": {"+2": 1.93, "+1": 3.12, "0": 4.18, "-1": 5.97, "-2": 7.01}, "formation_energy_with_fermi_level_in_mid_gap_eV": 3.9, "growth_for_these_energies": {"favours_the_defect": "most", "chemical_potentials_from_elements_at_0_K_eV": {"Ce": -8.97, "W": -5.96}, "in_equilibrium_with": ["O₂ gas at 1000 K and 1 bar", "solid CeO₂ from the Materials Project"]}, "capture_of_a_carrier": {"charge_before": -1, "captures": "hole", "zero_phonon_line_eV": 1.79, "relaxation_energy_eV": null, "mean_phonon_energy_meV": null, "huang_rhys_factor": null, "classical_barrier_to_nonradiative_capture_eV": null, "emission_peak_if_radiative_eV": null, "emission_width_at_300_K_eV": null}}, "bader_charges": {"method": "Bader's partition of r²SCAN's density in our DFT code, on VASP's structures and spins, in units of e. They are usually much smaller than formal charges.", "by_the_cell's_charge": {"+2": {"guest": 2.49, "atom_that_it_replaces": 3.18, "nearest_neighbours": [{"element": "O", "count": 5, "mean_charge": -0.94, "in_the_perfect_crystal": -1.07}]}, "0": {"guest": 2.5, "atom_that_it_replaces": 3.18, "nearest_neighbours": [{"element": "O", "count": 6, "mean_charge": -0.97, "in_the_perfect_crystal": -1.06}]}, "−2": {"guest": 2.49, "atom_that_it_replaces": 3.18, "nearest_neighbours": [{"element": "O", "count": 6, "mean_charge": -1.06, "in_the_perfect_crystal": -1.06}]}}}, "second_code": {"method": "Our DFT code repeated the stable states in r²SCAN as single points on VASP's structures and spins, with its own PAW files and its own energies of the elements. It then searched each for a lower electronic state, with the spin free and the atoms held. The structures, the band edges, any change in a larger supercell and any hydrogen-like estimate are taken from the first calculation, so those aren't checked.", "levels_above_valence_band": {"(+2/0)": {"VASP_eV": 1.13, "dft_eV": 1.16, "difference_as_percent_of_the_gap": 1.1}, "(0/−2)": {"VASP_eV": 1.41, "dft_eV": 1.43, "difference_as_percent_of_the_gap": 0.7}}, "formation_energy_from_the_elements_in_mid_gap": {"VASP_eV": 0.45, "dft_eV": 0.89, "difference_as_percent": 96.7}, "search_by_charge": {"+2": "It found no state more than 0.05 eV lower.", "0": "It found no state more than 0.05 eV lower.", "−2": "It found no state more than 0.05 eV lower."}}, "g0w0": {"method": "Our DFT code ran G₀W₀ from r²SCAN, without spin–orbit coupling, on the host's own cell, with a k-mesh of 3×3×2, and on the defect's closed shells, with the supercell's 64 sites and one k-point. A closed shell's quasiparticle gives the level with the atoms held, and our own code corrects that for the cell's size, taking its charge as a point. VASP's energy of the relaxation that follows is added where an electron leaves, and subtracted where one arrives. A level that takes several electrons at once is the mean of its steps. These levels weren't converged in the cell's size or checked against measurements, and a d or f level can depend strongly on the functional from which G₀W₀ starts.", "host's_gap_eV": 3.21, "levels": {"(+2/0)": {"r²SCAN's_level_as_percent_of_HSE06's_gap": 36, "no_value_in_G₀W₀": "Some of the charge went to a band."}, "(0/−2)": {"r²SCAN's_level_as_percent_of_HSE06's_gap": 45, "no_value_in_G₀W₀": "Some of the charge went to a band."}}}}, "HSE06": {"method": {"name": "HSE06 supercell at one k-point, with the atoms relaxed from where r²SCAN left them after a search in PBEsol, and corrected for its size, with r²SCAN's changes of energy in a larger supercell of 160 atoms", "program": "Our DFT code, after the semilocal runs in VASP 6.6.1, with our own scripts for the search, the relaxations and the size correction", "known_error": "Levels of a 4f shell weren't checked against measurement. In r²SCAN, Eu's lay 1.1 and 2.9 eV nearer the valence band, in two crystals, than an empirical model of spectra puts them."}, "values": {"host_band_gap_eV": 3.17, "stable_charges": [2, 0, -2], "further_charges_may_be_stable": true, "transition_levels": [{"charges": "+2/0", "above_valence_band_eV": 1.15, "below_conduction_band_eV": 2.01}, {"charges": "0/-2", "above_valence_band_eV": 1.48, "below_conduction_band_eV": 1.69}]}}, "DD-RSH-CAM": {"method": {"name": "DD-RSH-CAM supercell at one k-point, with the atoms relaxed from where r²SCAN left them after a search in PBEsol, and corrected for its size, with r²SCAN's changes of energy in a larger supercell of 160 atoms", "program": "Our DFT code, after the semilocal runs in VASP 6.6.1, with our own scripts for the search, the relaxations and the size correction", "known_error": "Levels of a 4f shell weren't checked against measurement. In r²SCAN, Eu's lay 1.1 and 2.9 eV nearer the valence band, in two crystals, than an empirical model of spectra puts them."}, "values": {"host_band_gap_eV": 3.86, "stable_charges": [2, 1, 0, -2], "transition_levels": [{"charges": "+2/+1", "above_valence_band_eV": 1.55, "below_conduction_band_eV": 2.31}, {"charges": "+1/0", "above_valence_band_eV": 1.71, "below_conduction_band_eV": 2.15}, {"charges": "0/-2", "above_valence_band_eV": 2.03, "below_conduction_band_eV": 1.83}], "further_charges_may_be_stable": true}}}, "formation_energy_from_the_elements_in_mid_gap": {"about": "The guest comes from its element at 0 K, and any atom that it replaces returns to its own, so no compound limits their chemical potentials. The Fermi level is in the middle of HSE06's gap, and each method has its own lowest charge there. The elements have r²SCAN's structures and magnetic orders in each method, but for weak moments and moves worth under 0.05 eV, and any change that r²SCAN found in a larger supercell is added in each. Unless it's noted otherwise, the r²SCAN and rev-vdW-DF2 values are VASP's, shifted by our DFT code's difference from it on single points in r²SCAN. The HSE06 value comes from the same code and supercells as its levels, with no dispersion forces. The rev-vdW-DF2 value comes from single points in VASP on r²SCAN's structures and spins, at each charge within 0.5 eV of the lowest in r²SCAN. HSE06's and rev-vdW-DF2's formation energies haven't been checked against measurements. HSE06's value rests on elemental Ce and W, and a hybrid is poorly suited to a metal with partly filled d bands. The shift of VASP's values is 0.44 eV upwards.", "r²SCAN": {"program": "VASP, shifted towards our DFT code", "charge": -2, "energy_eV": 0.89}, "HSE06": {"program": "our DFT code", "charge": -2, "energy_eV": 0.2, "by_charge_with_fermi_level_at_valence_band_top_eV": {"+2": -1.9, "0": 0.41, "−2": 3.37}}, "rev-vdW-DF2": {"program": "VASP, shifted towards our DFT code", "charge": -2, "energy_eV": 1.02}, "agreement": {"on_the_sign": "they agree", "spread_eV": 0.82, "spread_as_percent_of_the_mean_size": 117}}, "explaining_quantities": {"about": "These are for the first supercell, and the charges that came out stable, except those whose energy is only an estimate. Each functional relaxes from the last one's structure, and stops once it's predicted to gain under 8 meV more (16 in r²SCAN, after its first step), so distances may be a few hundredths of an Å off its own minimum, or still the last one's. One k-point can split bonds that should be equal, by as much as 6% for a soft centre in a narrow gap, and so a splitting of that size doesn't show a real distortion. A guest's move off its site may be false too. Orbitals are Kohn–Sham ones at the supercell's one k-point, which misses the band edges, and count from that functional's own valence-band top with no correction for the cell's charge, so they aren't transition levels. The nearest atoms needn't all be bonded.", "host_band_edges_on_r²SCAN's_structure_with_the_mean_potentials_aligned": {"r²SCAN": {"valence_band_top_eV": 0.0, "conduction_band_bottom_eV": 2.1}, "HSE06": {"valence_band_top_eV": -0.67, "conduction_band_bottom_eV": 2.43}}, "host_static_permittivity_in_r²SCAN_principal_values": [10.3, 37.6, 60.6], "r²SCAN": {"moments_and_shares": "within VASP's atomic spheres", "nearest_atoms_of_the_replaced_atom_Å": {"O": [1.76, 1.81, 1.82, 1.99, 2.02, 2.18]}, "by_charge": {"+2": {"nearest_atoms_Å": {"O": [2.07, 2.09, 2.21, 2.24, 2.33, 2.63]}, "guest_off_its_site_Å": 0.09, "largest_move_of_a_host_atom_Å": 2.47, "the_cell's_moment_μB": 0, "highest_filled_orbital": {"eV": 0.09, "percent_on_the_guest": 0}, "lowest_empty_orbital": {"eV": 1.87, "percent_on_the_guest": 99}}, "0": {"nearest_atoms_Å": {"O": [2.06, 2.13, 2.2, 2.2, 2.37, 2.38]}, "guest_off_its_site_Å": 0.14, "largest_move_of_a_host_atom_Å": 0.95, "the_cell's_moment_μB": 0, "highest_filled_orbital": {"eV": 0.01, "percent_on_the_guest": 3}, "lowest_empty_orbital": {"eV": 2.21, "percent_on_the_guest": 98}}, "-2": {"nearest_atoms_Å": {"O": [2.08, 2.14, 2.15, 2.21, 2.24, 2.4]}, "guest_off_its_site_Å": 0.08, "largest_move_of_a_host_atom_Å": 0.41, "the_cell's_moment_μB": 0, "highest_filled_orbital": {"eV": -0.07, "percent_on_the_guest": 4}, "lowest_empty_orbital": {"eV": 2.42, "percent_on_the_guest": 3}}}}, "HSE06": {"moments_and_shares": "Hirshfeld's and Voronoi's, in our DFT code", "nearest_atoms_of_the_replaced_atom_Å": {"O": [1.74, 1.8, 1.81, 1.98, 2.01, 2.18]}, "by_charge": {"+2": {"nearest_atoms_Å": {"O": [2.06, 2.19, 2.2, 2.33, 2.65]}, "guest_off_its_site_Å": 0.07, "largest_move_of_a_host_atom_Å": 2.56, "the_cell's_moment_μB": 0, "highest_filled_orbital": {"eV": 0.09, "percent_on_the_guest": 0}, "lowest_empty_orbital": {"eV": 3.54, "percent_on_the_guest": 18}}, "0": {"nearest_atoms_Å": {"O": [2.12, 2.18, 2.18, 2.35, 2.36]}, "guest_off_its_site_Å": 0.14, "largest_move_of_a_host_atom_Å": 0.95, "the_cell's_moment_μB": 0, "highest_filled_orbital": {"eV": -0.01, "percent_on_the_guest": 1}, "lowest_empty_orbital": {"eV": 3.35, "percent_on_the_guest": 0}}, "-2": {"nearest_atoms_Å": {"O": [2.12, 2.14, 2.19, 2.22, 2.39]}, "guest_off_its_site_Å": 0.11, "largest_move_of_a_host_atom_Å": 0.42, "the_cell's_moment_μB": 0, "highest_filled_orbital": {"eV": -0.13, "percent_on_the_guest": 3}, "lowest_empty_orbital": {"eV": 3.47, "percent_on_the_guest": 0}}}}, "DD-RSH-CAM": {"moments_and_shares": "Hirshfeld's and Voronoi's, in our DFT code", "nearest_atoms_of_the_replaced_atom_Å": {"O": [1.73, 1.79, 1.8, 1.97, 1.99]}, "by_charge": {"+2": {"nearest_atoms_Å": {"O": [2.15, 2.2, 2.31]}, "guest_off_its_site_Å": 0.08, "largest_move_of_a_host_atom_Å": 2.62, "the_cell's_moment_μB": 0, "highest_filled_orbital": {"eV": 0.02, "percent_on_the_guest": 0}, "lowest_empty_orbital": {"eV": 4.3, "percent_on_the_guest": 0}}, "+1": {"nearest_atoms_Å": {"O": [2.08, 2.13, 2.22, 2.29, 2.3]}, "guest_off_its_site_Å": 0.47, "largest_move_of_a_host_atom_Å": 1.84, "the_cell's_moment_μB": 1, "moment_on_the_guest_μB": -0.01, "highest_filled_orbital": {"eV": -0.07, "percent_on_the_guest": 0}, "lowest_empty_orbital": {"eV": 4.39, "percent_on_the_guest": 5}}, "0": {"nearest_atoms_Å": {"O": [2.13, 2.16, 2.17, 2.33, 2.34]}, "guest_off_its_site_Å": 0.17, "largest_move_of_a_host_atom_Å": 0.98, "the_cell's_moment_μB": 0, "highest_filled_orbital": {"eV": -0.06, "percent_on_the_guest": 1}, "lowest_empty_orbital": {"eV": 4.08, "percent_on_the_guest": 0}}, "-2": {"nearest_atoms_Å": {"O": [2.03, 2.11, 2.13, 2.18, 2.21, 2.39]}, "guest_off_its_site_Å": 0.13, "largest_move_of_a_host_atom_Å": 0.45, "the_cell's_moment_μB": 0, "highest_filled_orbital": {"eV": -0.24, "percent_on_the_guest": 1}, "lowest_empty_orbital": {"eV": 4.19, "percent_on_the_guest": 0}}}}}, "structure": {"host": {"relaxed_in": "r²SCAN", "relaxed_by": "our DFT code", "cell": {"a": 5.285, "b": 5.195, "c": 7.74, "beta": 91.36}, "sites": [["W", "4e", 0.2458, 0.2352, 0.2141], ["O", "4e", 0.0393, 0.5369, 0.2825], ["O", "4e", 0.2482, 0.1853, 0.494], ["O", "4e", 0.469, 0.5314, 0.7175]], "starting_structure": "a calculated one from the Materials Project"}, "defect_in_r²SCAN": {"supercell_vectors_Å": [[0.0, -10.39, 0.0], [10.571, 0.0, 0.012], [5.093, -5.195, 7.743]], "the_16_nearest_atoms_from_the_guest_by_charge_Å": {"+2": [["O", 1.12, -1.73, -0.12], ["O", -1.84, -1.0, -0.04], ["O", 1.77, 1.13, 0.68], ["O", -0.11, -0.37, 2.21], ["O", -0.95, 2.04, 0.6], ["O", -0.05, 2.58, -0.5], ["O", 0.85, 3.49, 0.08], ["O", -1.04, -1.37, -3.16], ["O", 1.45, -1.06, -3.12], ["O", -1.07, -3.45, 0.56], ["W", 2.52, -2.69, 0.59], ["O", 3.64, -0.97, 0.18], ["W", -2.76, -2.51, 0.58], ["O", -2.53, 2.41, -1.54], ["W", 2.82, 2.59, 0.63], ["O", -3.69, 1.12, 0.49]], "0": [["O", -1.72, -1.13, -0.04], ["O", 1.29, -1.7, 0.0], ["O", 1.74, 1.13, 0.73], ["O", -1.12, 1.72, 0.8], ["O", -0.43, 0.87, -2.17], ["O", 0.02, -0.49, 2.33], ["O", -0.89, -1.54, -3.17], ["O", 1.67, -1.1, -3.04], ["O", -1.32, 0.97, -3.35], ["W", -2.52, -2.69, 0.66], ["O", -2.57, 2.36, -1.45], ["W", -2.7, 2.59, 0.72], ["O", 2.72, 2.23, -1.55], ["O", 1.17, 3.65, 0.14], ["O", -0.98, -3.66, 0.64], ["W", 0.38, -0.04, -3.83]], "-2": [["O", 0.06, 0.62, -1.98], ["O", -1.8, -1.14, -0.14], ["O", 1.22, -1.76, -0.18], ["O", -1.1, 1.78, 0.72], ["O", 1.78, 1.09, 0.8], ["O", -0.04, -0.54, 2.34], ["O", -1.0, -1.47, -3.24], ["O", -2.5, 2.21, -1.61], ["W", -2.53, -2.67, 0.58], ["W", -2.71, 2.57, 0.6], ["W", 2.6, -2.69, 0.58], ["O", 1.6, -1.13, -3.25], ["O", 2.65, 2.21, -1.59], ["O", 1.14, 3.63, 0.08], ["W", 2.78, 2.55, 0.61], ["W", 0.11, 0.17, -3.83]]}}}, "notes": {"on all the methods": ["Charges from +2 to −2 were calculated, in a supercell of 64 atoms whose images lie 10.4 Å apart. There, at one mean-value k-point, away from Γ, VASP relaxed 108 defect structures with PBEsol, and then, with r²SCAN, the best at each charge that the defect held. A relaxation stops, often at its first step in the second functional, once it is predicted to gain under 4 meV more in the first or 8 meV in the second (16 after its first step), and that gain is counted. One that runs out of steps may have up to 50 meV left. The size correction (after Kumagai and Oba) uses a static permittivity of 10 to 61 by axis. Of the structures in PBEsol, 44 began from random distortions, at charges of +2, +1, 0, −1 and −2, and three of these came to no usable end. Where PBEsol left other forms near the best there, the lowest few were relaxed in r²SCAN too. Last, five in PBEsol began from the best structure of a nearby charge. That stage found no clearly lower state that is counted. Since the first supercell's size can decide between close structures, three more of them, at a charge of +2, were relaxed in r²SCAN in a larger one too. For the charge +2 such a structure lies 0.31 eV (10% of HSE06's gap) below the earlier choice there, and about level with it in the first supercell. It takes that one's place in both cells. A structure that was replaced didn't go on to the hybrids, in which it could be the lower.", "This Ce has no valence electron left to give once the defect's charge is −2, so at 0 and +2 the further holes are on the host's atoms.", "Only the nearest neighbours are listed, so longer bonds may be left out.", "Every value leaves out spin–orbit coupling, which in r²SCAN narrows the host's gap by 0.05 eV (2%).", "The host was relaxed with its symmetry kept. On a coarser k-mesh that both codes took, VASP's gap with the supercell's PAW files differs from our DFT code's in HSE06 by −0.182 eV (−5.9%), and in DD-RSH-CAM by −0.275 eV (−7.0%). The conduction-band bottom is set by our DFT code's gap, so depths below it from VASP's cells would change by as much against VASP's own.", "DD-RSH-CAM's share of exact exchange comes from the electronic permittivity in r²SCAN, and wasn't made self-consistent. Fitted to the screening in the random-phase approximation on r²SCAN's bands, its inverse range is 1.33 Å⁻¹.", "The search can still miss a lower structure. In 91 settled defects of a random sample, twelve further random starting structures at each charge that they held lowered the least energy at some Fermi level by over 0.1 eV in 11, in r²SCAN's first supercell. The median of those falls was 0.4 eV (17% of the gap), and the largest 1.9 eV. Counting unstable charges too, 27 of 424 states fell by over 0.1 eV. This record's values include no such further random structures.", "To scale any error here, 0.1 eV is 3.2% of this crystal's gap in HSE06. The tests and other runs of ours that the methods' notes cite mostly used earlier builds of the programs."], "on r²SCAN": ["Aligned by the mean electrostatic potential, HSE06's valence-band top lies 0.67 eV below r²SCAN's, and its conduction-band bottom 0.33 eV above r²SCAN's, whose gap is 2.10 eV with the supercell's settings. Unless it is said below, a deep level stays put while those edges move, so its depth changes by that edge's shift.", "With r²SCAN, VASP also relaxed the states that are stable or nearly so in a larger supercell, of 160 atoms whose images lie 13.9 Å apart, and corrected them likewise. That changed their energies by +0.10 eV at +2, +0.21 eV at +1, −0.05 eV at 0, +0.03 eV at −1 and +0.04 eV at −2. The results include those changes, while the structures and the relaxation that follows a capture are the first cell's. Any other charge takes the change of the nearest one that was repeated, or of that one's earlier structure where the larger cell chose another. Counting from the valence-band top, and with the structures that the larger cell chose, the first cell alone gave (+2/+1) at 1.08 eV; (+1/0) at 1.32 eV; (0/−2) at 1.37 eV.", "The level (+2/0) takes more than one electron at once, but there the charge +1 lies 0.07 eV higher, so near that a negative U isn't shown. The level (0/−2) takes more than one electron at once (negative U), and there the charge −1 lies 0.38 eV higher.", "At a charge of −2, it has 6 O at 2.08 to 2.40 Å, where W had 6 O at 1.75 to 2.18 Å. At a charge of 0, it has 6 O at 2.06 to 2.38 Å, where W had 6 O at 1.75 to 2.18 Å, and one O atom has moved 0.9 Å away from the defect's site, and two O have formed a bond of 1.49 Å. At a charge of +2, it has 5 O at 2.07 to 2.33 Å, where W had 6 O at 1.75 to 2.18 Å (of which 1 O is now 2.63 Å away), and one O atom has moved 2.5 Å off its site, and two O have formed a bond of 1.40 Å.", "At a charge of −1 the defect can capture a hole from the valence-band top, which frees 1.79 eV. The atoms then move, by 6.0 amu^½ Å in mass-weighted distance. Any error in HSE06's gap passes into these energies. This capture is at the level (0/−1), 1.79 eV above the valence-band top and 1.32 eV below the conduction-band bottom. That isn't among the levels above, since the state at a charge of −1 misses being stable by 0.38 eV where it comes nearest. In that state, with one unpaired electron and 65% of the atoms' spin on one O, it has 6 O at 2.10 to 2.30 Å, where W had 6 O at 1.75 to 2.18 Å. With the atoms held, the captured hole's level lies near its band as the supercell's own run has that, which needn't be at the edge from which these energies count. So it may be mixed with that band's states, which would weaken the forces, and the relaxation energy, the phonons' energy, the Huang–Rhys factor, the barrier and any emission aren't settled. This isn't the light of a transition within Ce's own d or f shells, which wasn't calculated. The hole is taken from its band's edge, though by this method it first traps itself in this crystal, by 0.39 eV, which would lower the zero-phonon line by as much. In our tests of an earlier version of this method in GaN, emission peaks were 0.15 to 0.9 eV too low, or 4 to 26% of its gap.", "At a charge of +2 at least one starting structure didn't settle, or moved atoms too far out for this cell, and is left out. Where Ce has a partly filled d or f shell, its levels are less sure, since r²SCAN misplaces such a shell. Spin–orbit coupling is left out, though it is strong in the f shell of Ce.", "O₂ is taken as no richer than at 1000 K and 1 bar, and all else is at 0 K.", "In such a compound of W, HSE06's gap may be too wide as well as too narrow, and the levels' depths err with it. The edges' error also passes into the formation energies of charged states, and of those with a shallow or localised carrier.", "At a charge of +2, some of the holes are in a bond between the host's own O atoms. In r²SCAN the lowest such bond that we found in the perfect crystal, calculated likewise, has its own level (+2/0) 0.55 eV above the valence-band top. To move two of the defect's holes into one far away would cost 1.15 eV at +2. The perfect crystal wasn't tried with several such bonds, which may attract each other, so a level at which a second one forms may still be the host's.", "The chemical potentials rest on energies at 0 K in r²SCAN, by our DFT code, of the elements, the host and any competing phases, each relaxed within its symmetry and searched for lower magnetic states in small cells. Those phases were picked from lists of known and predicted crystals by earlier calculations and learned potentials' estimates, so one may have been missed. Unmeasured cells that seem to be only the host with a little of the guest weren't counted."], "on HSE06": ["Our DFT code then relaxed the perfect cell and six of the defect's structures in HSE06, on the same lattice. The perfect cell's atoms moved by up to 0.07 Å, which gained 0.30 eV, and the defect's structures were given the same moves beforehand. The valence-band top and the gap of 3.17 eV are HSE06's by our DFT code for the crystal's own cell, whose atoms were relaxed likewise, but on a k-mesh and with its symmetry kept. That widened the gap by 0.06 eV.", "At each structure's end our DFT code searched for a lower electronic state, with the net spin free. The atoms were held in that search, so it can miss a state that is lower only once they have moved. For the states that count it found none more than 0.03 eV lower.", "With r²SCAN, VASP also relaxed the states that are stable or nearly so in a larger supercell, of 160 atoms whose images lie 13.9 Å apart, and corrected them likewise. That changed their energies by +0.10 eV at +2, +0.21 eV at +1, −0.05 eV at 0, +0.03 eV at −1 and +0.04 eV at −2. HSE06 wasn't run in that cell, and its energies at those charges are given the same changes. Any other charge takes the change of the nearest one that was repeated, or of that one's earlier structure where the larger cell chose another.", "As the Fermi level rises through the gap, the defect's charge goes from +2 to 0, then −2. (+2/0) lies 1.15 eV above the valence-band top and 2.01 eV below the conduction-band bottom. It takes more than one electron at once, but there the charge +1 lies 0.03 eV higher, so near that a negative U isn't shown. (0/−2) lies 1.48 eV above the valence-band top and 1.69 eV below the conduction-band bottom. It takes more than one electron at once (negative U), and there the charge −1 lies 0.49 eV higher.", "Counting from the valence-band top, the study from r²SCAN's energies, in HSE06's gap of 3.10 eV on r²SCAN's structure, has (+2/0) at 1.13 eV; (0/−2) at 1.41 eV.", "The defect's own relaxation in HSE06 gained 0.29 eV at +2, 0.07 eV at +1, 0.04 eV at 0, 0.05 eV at −1 and 0.04 eV at −2.", "The following capture's numbers are only for information, and aren't settled, since one of its two states isn't counted as stable. At a charge of −1 the defect can capture a hole from the valence-band top, which frees 1.97 eV. The atoms then move, by 6.1 amu^½ Å in mass-weighted distance, and give 2.95 eV to phonons, which is more than that, so it gives off no light. Of that relaxation, 0.21 eV is the correction for the cell's size, mostly for the ions' polarisation beyond it. The motion and its forces are only those within the cell. By the forces that set off that motion, the phonons' mean energy is 11 meV, and so the Huang–Rhys factor is 258. The two states' parabolas cross 0.08 eV up, which is the classical barrier to capture without light. Any error in HSE06's gap passes into these energies. This capture is at the level (0/−1), 1.97 eV above the valence-band top and 1.20 eV below the conduction-band bottom. That isn't among the levels above, since the state at a charge of −1 misses being stable by 0.49 eV where it comes nearest. In that state, with one unpaired electron and 78% of the atoms' spin on one O, it has 6 O at 2.07 to 2.26 Å, where W had 6 O at 1.74 to 2.18 Å.", "At a charge of +2 at least one starting structure didn't settle, or moved atoms too far out for this cell, and is left out. Where Ce has a partly filled d or f shell, its levels are less sure, since its starting structures and spins come from semilocal functionals, and a hybrid too can misplace such a shell. Spin–orbit coupling is left out, though it is strong in the f shell of Ce.", "In such a compound of W, HSE06's gap may be too wide as well as too narrow, and the levels' depths err with it.", "At a charge of +2, some of the holes are in a bond between the host's own O atoms. In HSE06 the lowest such bond that we found in the perfect crystal, calculated likewise, has its own level (+2/0) 0.67 eV above the valence-band top. To move two of the defect's holes into one far away would cost 0.98 eV at +2. The perfect crystal wasn't tried with several such bonds, which may attract each other, so a level at which a second one forms may still be the host's."], "on DD-RSH-CAM": ["Our DFT code then relaxed the perfect cell and six of the defect's structures in DD-RSH-CAM, on the same lattice. The perfect cell's atoms moved by up to 0.16 Å, which gained 1.24 eV, and the defect's structures were given the same moves beforehand. The valence-band top and the gap of 3.86 eV are DD-RSH-CAM's by our DFT code for the crystal's own cell, whose atoms were relaxed likewise, but on a k-mesh and with its symmetry kept. That narrowed the gap by 0.04 eV. DD-RSH-CAM's share of exact exchange falls from 100% at short range to 19% at long range, which is the inverse of the crystal's electronic permittivity, and is half way between at 0.4 Å. Where a band edge is made of d levels whose shell isn't full, DD-RSH-CAM's gap can be far too wide: by 1 to 3 eV in the monoxides from MnO to NiO (Liu et al., 2020, J. Phys.: Condens. Matter 32, 015502). In our tests it is 0.7 eV too wide in TiO₂, whose shell is empty, and in LiCoO₂, whose cobalt has no moment, it is 6.5 eV where HSE06 gives 4.2.", "At each structure's end our DFT code searched for a lower electronic state, with the net spin free. The atoms were held in that search, so it can miss a state that is lower only once they have moved. For the states that count it found none more than 0.03 eV lower.", "With r²SCAN, VASP also relaxed the states that are stable or nearly so in a larger supercell, of 160 atoms whose images lie 13.9 Å apart, and corrected them likewise. That changed their energies by +0.10 eV at +2, +0.21 eV at +1, −0.05 eV at 0, +0.03 eV at −1 and +0.04 eV at −2. DD-RSH-CAM wasn't run in that cell, and its energies at those charges are given the same changes. Any other charge takes the change of the nearest one that was repeated, or of that one's earlier structure where the larger cell chose another.", "As the Fermi level rises through the gap, the defect's charge goes from +2 to +1, then 0, then −2. (+2/+1) lies 1.55 eV above the valence-band top and 2.31 eV below the conduction-band bottom. (+1/0) lies 1.71 eV above the valence-band top and 2.15 eV below the conduction-band bottom. (0/−2) lies 2.03 eV above the valence-band top and 1.83 eV below the conduction-band bottom. It takes more than one electron at once (negative U), and there the charge −1 lies 0.26 eV higher.", "Counting from the valence-band top, the study from r²SCAN's energies, in HSE06's gap of 3.1 eV, has (+2/0) at 1.13 eV; (0/−2) at 1.41 eV. That puts (+2/0) 1.98 eV and (0/−2) 1.69 eV below HSE06's conduction-band bottom.", "At a charge of −2, it has 6 O at 2.03 to 2.39 Å, where W had 6 O at 1.72 to 2.18 Å.", "The defect's own relaxation in DD-RSH-CAM gained 1.15 eV at +2, 0.28 eV at +1, 0.15 eV at 0, 0.31 eV at −1 and 0.14 eV at −2.", "The following capture's numbers are only for information, and aren't settled, since one of its two states isn't counted as stable. At a charge of −1 the defect can capture an electron from the conduction-band bottom, which frees 2.09 eV. The atoms then move, by 3.7 amu^½ Å in mass-weighted distance, and give 1.77 eV to phonons, so the emission peaks at 0.32 eV. Of that relaxation, 0.40 eV is the correction for the cell's size, mostly for the ions' polarisation beyond it. The motion and its forces are only those within the cell. By the forces that set off that motion, the phonons' mean energy is 55 meV, and so the Huang–Rhys factor is 32. That makes the band 0.73 eV wide at half its height in the cold, and 0.83 eV at 300 K. The two states' parabolas cross 0.01 eV up, which is the classical barrier to capture without light. Any error in DD-RSH-CAM's gap passes into these energies. This capture is at the level (−1/−2), 1.77 eV above the valence-band top and 2.09 eV below the conduction-band bottom. That isn't among the levels above, since the state at a charge of −1 misses being stable by 0.26 eV where it comes nearest. In that state, with one unpaired electron and 84% of the atoms' spin on one O, it has 6 O at 2.07 to 2.25 Å, where W had 6 O at 1.72 to 2.18 Å.", "At a charge of +2 at least one starting structure didn't settle, or moved atoms too far out for this cell, and is left out. Where Ce has a partly filled d or f shell, its levels are less sure, since its starting structures and spins come from semilocal functionals, and a hybrid too can misplace such a shell. Spin–orbit coupling is left out, though it is strong in the f shell of Ce.", "The charge +1 is stable by only 0.08 eV, which is within this method's error, so it may not be stable at all.", "The search didn't go past a charge of +2, at which two O are bonded to each other. Such a state can often take a further hole, so a higher charge may be stable.", "The search can miss holes that are trapped on separate anions, and the hybrid was given a further start for them only where its notes say so, on one choice of atoms. So a state with several holes may lie lower than any here, by some tenths of an eV or more, which would move or add levels on the valence band's side.", "At a charge of +2, some of the holes are in a bond between the host's own O atoms. In DD-RSH-CAM the lowest such bond that we found in the perfect crystal, calculated likewise, has its own level (+2/0) 1.24 eV above the valence-band top. To move two of the defect's holes into one far away would cost 0.78 eV at +2. The perfect crystal wasn't tried with several such bonds, which may attract each other, so a level at which a second one forms may still be the host's."]}, "run_times": ["HSE06 single point, with a search for lower states, in our DFT code, 2 runs (64 atoms): 370 to 390 s each on 8 vCPUs (AMD EPYC, Intel Xeon).", "HSE06 relaxation, with a search for lower states, in our DFT code, 7 runs (64 atoms): 168 to 1,187 s each on 8 vCPUs (AMD EPYC, Intel Xeon).", "HSE06 band edges of the host in our DFT code (16 atoms): 20 s on 16 vCPUs (AMD EPYC).", "HSE06 relaxation of the host's own cell in our DFT code (16 atoms): 77 s on 8 vCPUs (AMD EPYC).", "HSE06 band edges of the host in our DFT code (16 atoms): 58 s on 8 vCPUs (Intel Xeon).", "DD-RSH-CAM single point, with a search for lower states, in our DFT code, 2 runs (64 atoms): 205 to 540 s each on 8 vCPUs (AMD EPYC).", "DD-RSH-CAM relaxation, with a search for lower states, in our DFT code, 7 runs (64 atoms): 377 to 6,608 s each on 8 vCPUs (AMD EPYC, Intel Xeon).", "DD-RSH-CAM band edges of the host in our DFT code (16 atoms): 30 s on 16 vCPUs (AMD EPYC).", "DD-RSH-CAM relaxation of the host's own cell in our DFT code (16 atoms): 395 s on 8 vCPUs (Intel Xeon).", "DD-RSH-CAM band edges of the host in our DFT code (16 atoms): 154 s on 8 vCPUs (Intel Xeon).", "HSE06 single point of a reference in our DFT code, 2 runs (1 atoms): 19 to 25 s each on 8 vCPUs (AMD EPYC).", "r²SCAN single point, with a search for lower states, in our DFT code, 4 runs (64 atoms): 47 to 259 s each on 8 vCPUs (Intel Xeon).", "r²SCAN single point of a reference in our DFT code, 2 runs (1 atoms): 3 to 4 s each on 8 vCPUs (AMD EPYC).", "G₀W₀ of the host in our DFT code (16 atoms): 9 s on 16 vCPUs (AMD EPYC).", "G₀W₀ of a doped supercell in our DFT code, 3 runs (64 atoms): 43 to 125 s each on 16 vCPUs (AMD EPYC)."]}